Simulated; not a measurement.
{"formula": "Cu2WSe4", "space_group": "I-42m", "property": "dielectric response", "method": {"name": "r²SCAN perturbation theory for the field, and r²SCAN+rVV10 finite displacements for the vibrations, at 0 K", "program": "dft", "known_error": "In our tests against measurements, in r²SCAN, electronic permittivities over 5, in transition metals' compounds, were typically 16% too high (12 crystals), and static ones under 20 in those compounds were 13% off (10, mostly measured at room temperature)."}, "notes": ["In our tests on crystals that have gaps under 1.5 eV and no Pb or Bi, the electronic permittivity was up to 40% off.", "Our six compounds of Cu had electronic permittivities 15 to 38% too high.", "The indices and the reflectance, at normal incidence, hold well below the gap and above the vibrations, and the polarisability is by Clausius and Mossotti's relation. A single permittivity is a mean over directions, and the single index and the reflectance follow from the mean electronic permittivity. The principal indices are listed lowest first, and the birefringence is their spread.", "Tensors have x along a and y in the plane of a and b, and a Born tensor is that of the atom at its site's listed position, with a row for each direction of the field.", "The listed frequencies are harmonic, at Γ and transverse, with each degenerate set given once. Stability away from Γ wasn't calculated.", "The static permittivity is for a cell that keeps its shape, so it leaves out any part from a piezoelectric strain.", "The values leave out spin–orbit coupling.", "The remaining notes are on the crystal's structure and ground state.", "r²SCAN+rVV10 puts Cu's and Ag's filled d levels too high, so such a compound's gap is typically 0.6 to 1.1 eV too narrow, and can close."], "values": {"static_permittivity": 7.63, "electronic_permittivity": 7.29, "ionic_permittivity": 0.33, "refractive_index": 2.7, "principal_refractive_indices": [2.446, 2.819, 2.819], "birefringence": 0.373, "reflectance_below_the_gap": 0.211, "electronic_polarisability_Å3_per_formula_unit": 26.6, "static_permittivity_tensor": [[8.35, 0, 0], [0, 8.35, 0], [0, 0, 6.17]], "electronic_permittivity_tensor": [[7.95, 0, 0], [0, 7.95, 0], [0, 0, 5.98]], "born_charges_e": [{"site": "Cu", "mean": 0.13, "tensor": [[0.4, 0, 0], [0, -0.24, 0], [0, 0, 0.24]]}, {"site": "W", "mean": 1.86, "tensor": [[2.3, 0, 0], [0, 2.3, 0], [0, 0, 0.98]]}, {"site": "Se", "mean": -0.53, "tensor": [[-0.61, -0.47, -0.88], [-0.47, -0.61, -0.88], [-0.42, -0.42, -0.36]]}], "infrared_active_frequencies_cm-1": [77, 92, 146, 164, 177, 203, 301, 306], "permittivity_that_each_adds": [0.03, 0.03, 0.02, 0.0, 0.0, 0.01, 0.21, 0.03], "other_optical_frequencies_cm-1": [82, 140, 181, 197, 271], "highest_polar_longitudinal_frequency_cm-1": 308}, "structure": {"cell": {"a": 5.517, "c": 10.797}, "sites": [["Cu", "4c", 0, 0.5, 0], ["W", "2a", 0, 0, 0], ["Se", "8i", 0.2433, 0.2433, 0.1305]], "relaxed_in": "r²SCAN+rVV10", "starting_structure": "a calculated one from the Materials Project"}, "ground_state": {"method": "r²SCAN+rVV10", "program": "dft", "energy_above_hull_meV_per_atom": 6, "magnetic_order": "none"}, "notes_on_the_results": {"notes": ["Of the 0.33 that the ions add to the mean permittivity, 0.21 comes from the vibration at 301 cm⁻¹ (kinetic energy 56% Se and 36% W), 0.03 from that at 92 cm⁻¹ (59% Se and 31% W) and 0.03 from that at 306 cm⁻¹ (62% Se and 33% W). The polar vibrations' mean frequency, weighted by what each adds and taken over inverse squares, is 163 cm⁻¹.", "The lowest optical vibration's kinetic energy is 66% Se and 32% Cu, and the highest one's 62% Se and 33% W."]}, "run_times": {"this_property": ["r²SCAN+rVV10 finite-difference Γ-point phonons with their ground state (7 atoms, 5×5×5 k-mesh): 2.0 min on 4 vCPUs (Intel Xeon Platinum 8488C).", "r²SCAN DFPT permittivity and Born charges with their ground state (7 atoms, 5×5×5 k-mesh, further k-points of its own for the field's response): 23 s on 4 vCPUs (AMD EPYC 9R45).", "Together these used 9.5 vCPU-minutes."]}}